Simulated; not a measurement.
{"formula": "Sr2VMoO6", "space_group": "Cmme", "property": "lattice thermal conductivity", "of": {"temperature_K": 300}, "method": {"name": "harmonic phonons by finite displacements in r²SCAN+U", "program": "Our DFT code for the forces and phonopy 4.13 for the interpolation, with our own scripts for the force constants and sums", "known_error": "In our tests of r²SCAN, 11 of 136 crystals with a measured structure had an imaginary mode, and in 7 crystals whose lowest mode was at 20i to 73i cm⁻¹, VASP's lay within 9 cm⁻¹ of it."}, "notes": ["Its magnetic state has less symmetry than its space group, as has any distortion that comes with it, which can split modes, and where it makes two kinds of one named point, the softer is listed.", "The remaining notes are on the crystal's structure and ground state.", "In r²SCAN+U, our DFT code puts Mo₂O₃, of which our lists have no measured sample, 0.2 eV per Mo below a mixture of Mo and MoO₂, with the metal at its fitted energy. VASP, whose U acts on other orbitals, puts it 0.1 eV above. So the energy of a reaction in which trivalent Mo changes its valence is unsure by a few tenths of an eV per Mo, which can bear on the energy above the hull.", "The gap in r²SCAN+U may be too narrow, but a U on Mo or W can also open a gap in a crystal that is really a metal.", "r²SCAN+U can choose the wrong magnetic order, or give one to a crystal that really has none.", "A U can give moments to a compound with one d electron that really has none, as it does the metal SrVO₃, and VO₂, whose ions really pair.", "With a U, an order of the d orbitals can distort a crystal far more than it really does."], "caution": "Some of these results are doubtful; see the notes after them.", "values": {"conductivity_W_per_m_K": null}, "structure": {"cell": {"a": 7.884, "b": 7.928, "c": 7.79}, "sites": [["Sr", "8n", 0.2499, 0.25, 0.2309], ["V", "4c", 0, 0, 0], ["Mo", "4d", 0, 0, 0.5], ["O", "4a", 0.25, 0, 0], ["O", "4b", 0.25, 0, 0.5], ["O", "4g", 0, 0.25, 0.5328], ["O", "4g", 0, 0.25, 0.9793], ["O", "8m", 0, 0.0237, 0.2395]], "relaxed_in": "r²SCAN+U (U = 1 eV on V and 2.7 eV on Mo)", "starting_structure": "a calculated one from the Materials Project"}, "ground_state": {"method": "r²SCAN+U", "program": "our DFT code", "energy_above_hull_meV_per_atom": 19, "magnetic_order": "antiferromagnetic"}, "notes_on_the_results": {"notes": ["Those differ slightly, which adds to the error of any difference between the runs, and can by itself fail a check.", "No conductivity was calculated, since the Boltzmann equation needs every phonon to be real.", "There are imaginary modes at 2 of the 8 wavevectors that were calculated. The lowest calculated mode is 1717i cm⁻¹ at Γ. It has 100% of its kinetic energy on O. O moves furthest. So the crystal, as calculated, would distort at 0 K. But the noise in the force constants is put at 4.67 eV/Å², far above the usual. With a Hubbard U that can mean that the slightest shifts rearrange the electrons, so that the forces aren't proportional to them. The size of that frequency then means little.", "With a Hubbard U, so large an imaginary mode, beside unusually noisy force constants, probably means that the electrons' calculated state is itself unstable, or nearly so, to an order of charges or orbitals that its cell or symmetry leaves out. It then doesn't show that the real crystal distorts. So none of its frequencies counts as a value.", "Its d or f orbitals are ordered, and how its modes split depends on which of their states the search found.", "The remaining notes are on the crystal's structure and ground state.", "The crystal's relaxation began in space group Pmna with 20 atoms in the primitive cell, and didn't keep that symmetry.", "Another structure of this formula, one built by analogy with a form of Sr₂MnMoO₆, in space group I4/m, lies 12 meV per atom below the crystal.", "The lowest calculated mixture of competing phases rests on the fitted energy of Mo, with which that metal's compounds are usually off by 0.1 eV for each of its atoms, and seldom by over 0.3. Alloys and other metal-rich compounds of Mo are left out in r²SCAN+U, and one of them might lower the mixture."]}, "run_times": {"this_property": ["Our DFT code, r²SCAN+U single point, 151 runs (spin-polarised): from 54 s (40 atoms, 128 k-points) to 15 min (80 atoms, 4×4×4 k-mesh) on 16 vCPUs, summing to 13 h.", "Our DFT code, PBEsol+U single point, 4 runs (40 atoms, spin-polarised): from 12 s (3×3×3 k-mesh) to 29 s (128 k-points) on 16 vCPUs (AMD EPYC), summing to 67 s.", "Our DFT code, PBEsol+U search for the lowest filling of the orbitals (40 atoms, 8 k-points, spin-polarised, light settings): 4.4 min on 4 vCPUs (AMD EPYC).", "Our DFT code, PBEsol+U single point (40 atoms, 3×3×3 k-mesh, spin-polarised): 29 s on 16 vCPUs (Intel Xeon).", "Our DFT code, PBEsol+U relaxation, 2 runs (40 atoms, spin-polarised): 20 s (36 k-points, 7 steps) and 30 s (90 k-points, 3 steps) on 16 vCPUs (AMD EPYC).", "Our DFT code, PBEsol+U single point with band energies, 2 runs (40 atoms, 90 k-points, spin-polarised): 18 s (bands at 16 k-points) and 78 s (bands at 115 k-points) on 16 vCPUs (AMD EPYC).", "Our DFT code, PBEsol+U DFPT permittivity and Born charges with their ground state (40 atoms, 90 k-points, 6×6×6 k-mesh for the density and further k-points of its own for the field's response, spin-polarised): 16 min on 32 vCPUs (AMD EPYC).", "phonopy, phonon spectrum and thermal properties from given force constants (20 atoms): 6 s on 4 vCPUs (AMD EPYC).", "phonopy, phonon density of states from given force constants (20 atoms): 3 s on 4 vCPUs (AMD EPYC).", "Together these used 223 vCPU-hours."]}}